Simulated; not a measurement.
{"film": "amorphous In–Ga oxide (In:Ga = 1:2)", "defect": "a proton", "series": "Protons in whole cells of amorphous In–Ga–Zn oxides, from film to film", "method": "Plane-wave PAW DFT in our DFT code, at the one k-point (¼, ¼, ¼) and at the film's own fixed lattice. r²SCAN found the structures, with the middle of a smooth cutoff at 330 eV in the searches and then at 540 eV. HSE06, DD-PBE0 and HISS are single points at those structures, at 510 eV. DD-PBE0 has 1/ε∞ = 0.284 of exact exchange, by the film's calculated ε∞, and HISS is a double range-separated hybrid. An even number of electrons was relaxed without spin, and then tested for a lower magnetic state in r²SCAN, but not in the hybrids. \"HSE06, relaxed\" has each structure converged again in HSE06. The search alone was at the k-point (½, ½, ½). A site is named by the metals about its O in the perfect film. The proton was relaxed from three starts on every O, and from more on the lower ones, with no anneal of the film. The hydride was relaxed in holes throughout the cell, and again about the lowest. A minimum or a hop wasn't kept if its atoms that move over 0.5 Å are 20 or more, and form a chain across the cell, and so join their own images. A glass can relax for good when it's disturbed. So at low or limiting minima the defect was undone and the film relaxed, and any gain of over 0.05 eV was added back there, and at each minimum that is nearer to that film than to the first. That test can miss a gain, so a low site may still owe some of its depth to one. It can also find a gain that a form hadn't taken, which puts that form too high. At −1, H was also searched throughout the cell as a hydroxyl beside two electrons that metals trap, mostly by drawing two metals together as the O between them made way. That search was at (¼, ¼, ¼), and passed over any form whose undoing left the glass itself lower. Each such form has its own correction for images. It had no hops, so how fast it arises is unknown. Hops between those minima were then tried in rounds, the likeliest to carry the flow first, by nudged elastic bands or from guessed saddles, and each saddle was converged and relaxed down both sides. It gets the lesser of their gains, and lies no lower than either. A converged elastic band also joins its own ends, at its top, and a low one that failed to was run longer, with twice the images. A band can step over a narrow saddle or a gain, or pass through a minimum or a hop that spans the cell, and so may join its ends too low. The search paired only minima whose O lie within 3.5 Å in the perfect film, and tried at most two hops between two O. But the film can shift two O together, so a last stage also allowed pairs whose O lie further apart, and any hop that was guessed to be low. It tried those that were likely to lower the way across, in up to six rounds. The long-range barrier is the top of the lowest way that was found from a site to its own periodic image, over the cell's lowest site, without the zero-point energy. The diffusivity D is that of one defect in equilibrium on the whole periodic network, as the mean of three axes. The search aims at the lowest way in any direction, so D is often that of one channel, which repeats from cell to cell. Rates are from harmonic transition-state theory with quantum modes and no thermal expansion, times Skodje and Truhlar's tunnelling factor for a parabolic barrier. A prefactor is one saddle's rate divided by exp(−barrier/kT), so it includes the zero-point energy, which the barrier leaves out. Every method's rate has r²SCAN's prefactor, in which any other mode within 15 cm⁻¹ of zero counts as 15. The modes are the whole cell's, at the search's settings. A site's share of the time includes its vibrations' free energy, and a rate from the lowest site counts only for that site's share. Only the sites and saddles that matter most were converged at 540 eV, and have their own hybrids and modes. The rest keep the search's energies, moved as those moved on average, though a hybrid can reorder them by a few tenths of an eV. A linear fit of ours, of the hybrids' energies to interatomic distances, then picked any further minima of charge +1 that a hybrid might put under the lowest, and up to three of those were converged too. One was passed over if it lay in another relaxed film, or if its own or a neighbour's undoing showed a gain in r²SCAN, or by that fit one of over half its depth in a hybrid. No value is the fit's. It also picked saddles to converge, where their assumed heights made a hybrid's way across seem too low or too high. A step's free energy is never taken as lower than that of either end. Where unconverged minima more than halved D in that way, the weightiest were converged too. A missed hop would make D too low, and a missed deeper site too high. A real film also has rarer and deeper sites than one cell, and other defects that trap, so fewer defects should move more slowly there. A formation energy has the Fermi level at the same method's conduction edge, with the atoms at rest, counts O from ½O₂ and H from ½H₂, and has Kumagai and Oba's correction for a charge's images, as the mean over the cell's converged structures at that charge. The level is the Fermi level at which the lowest forms that were found at the two charges tie, wherever they lie in the cell. It's counted from that edge, so one in the gap is negative. D at the edge is for the Fermi level at the conduction edge, if the proton freely becomes the cell's lowest hydride or, where that was searched, its lowest hydroxyl beside two trapped electrons, which are assumed not to move. It counts H's own three modes in each. A hydride can in fact hop, which may raise it by several decades where the (+1/−1) level is in the gap, while a lower form at −1 would lower it. In, Ga and Zn count as bonded to O within 2.65, 2.35 and 2.5 Å, and to H within 2.45, 2.2 and 2.25. A bond to O is broken or made if it passes that by 0.15 Å on both sides.", "film's_making": "The film is modelled by 8 cubic, periodic and stoichiometric cells of 180 atoms, with no surface and no hydrogen of their own. A learned potential cooled each from a melt, at 10 K/ps from 1,900 to 700 K, at no pressure. r²SCAN relaxed the cells to zero pressure, though a cube keeps a shear stress of about 1 GPa, and aged them: it put a vacancy (neutral, and +2) or a proton at each O, or a hydride beside each metal atom, relaxed, undid that and relaxed again, and kept any form that was over 0.04 eV lower with no O–O or metal–metal bond. A wider search can still find lower ones. A sputtered or ALD film isn't made so, and its structure may differ.", "known_errors": "In six cells of different compositions, r²SCAN's search went on with more starts at every O and about 70% more hops, but within its limits on which minima it pairs. That moved the barrier by at most 0.04 eV (3%), and D at 300 °C by at most 0.4 of a decade. An anneal by a learned potential, of 32 ps at up to 900 K, then led to a deeper site in two, by 0.12 and 0.18 eV (9 and 15% of the barrier, and about a decade in D), or in all six, by up to 0.5, if changes that span the cell count. In 14 cells the lowest site and the two weightiest saddles were converged again in a cell eight times as large, in r²SCAN at the lower cutoff and with no new search. The heights of 27 saddles moved by 0.12 eV (root mean square; 9% of the mean barrier), and by up to 0.3, while 1 didn't converge. None of those cells was of lowered density. Some of a site's depth in a hybrid may be a gain of the film's that r²SCAN lacks. The remaining tests were of single hops in such films. At the full cutoff and with opposite finite differences, 12 hops' r²SCAN prefactors moved by 0.08 of a decade (root mean square; 20%), but the harmonic approximation itself wasn't tested. At the same structures, 31 r²SCAN barriers differed in VASP by 0.05 eV (root mean square; 6%). Against the RPA at the same structures, 36 barriers of defects with H were on average 12% lower in r²SCAN, and 7 to 8% in HSE06 and DD-PBE0, while HISS's scattered by 12%. For 24 of bare vacancies, the root mean square difference was 5% in HSE06 and DD-PBE0, 10% in r²SCAN and 14% in HISS.", "lab_check": "For H⁺ in crystalline In₂O₃, HSE06's diffusivity at 450 °C was 6 times the measured one, within our bar of 30 times, but its activation energy was 44% (0.21 eV) too high, which misses our bar of 25%. In amorphous InGaZnO₄, HSE06's diffusivity (a geometric mean of eight cells) was off from four measured ones by a factor of 12 (from the logarithms' root mean square), within the bar of 30, being about 12 times too low at 100 °C and 19 times too high at 400. Its activation energy was 54% (0.44 eV) over the slope through those four, which misses the bar of 25%, and the other methods' were 46 to 68% over. The search was widened after the first comparison, in which HSE06 had a factor of 14 and 61%. The four are from one study, by way of a later paper's figure, of films rich in H whose ratio we took to be 1:1:1, and don't lie on one line: deuterium's slope up to 200 °C is 0.89 eV, and H's from 300 °C is 1.29. In crystalline ZnO, where we set no bar as measured slopes disagree, HSE06's diffusivity at 300 °C was about 85 times two measured ones, which traps may lower. Models of films' anneals and transistors' drift that were built on like calculations have missed their tests against measurements.", "cell": {"name": "cell 3", "atoms": "In24 Ga48 O108", "side_Å": 12.97, "film's_density_g/cm³": 5.82, "defects_per_cm³": "5e+20"}, "search": "480 relaxations and 360 tried hops gave 294 minima and 287 saddles that were kept. Of those, 7 sites and 8 tops were converged at 540 eV and kept, which in r²SCAN at 300 °C have 96% of the defect's time and 79% of the resistance. The main ones are given.", "lowest_sites": [{"site": "O 151 (In2Ga2)", "hydrogen": [{"nearest_O_Å": 0.995, "next_O_Å": 1.74, "between_those_O_Å": 2.7, "nearest_O's_metals": "Ga at 1.91 Å (5 O), In at 2.12 Å (6 O)", "Bader_charge_e": 0.63}], "film's_change": {"furthest_move": "O by 0.71 Å", "move_over_0.5_Å": "1 O", "bonds_broken": "1 Ga–O", "bonds_made": "1 Ga–O"}, "over_the_lowest_eV": {"r²SCAN": 0.0, "HSE06": 0.0, "DD-PBE0": 0.0, "HISS": 0.0, "HSE06, relaxed": 0.0}, "share_of_the_defect's_time_in_r²SCAN": {"100 °C": "78%", "400 °C": "42%"}}, {"site": "O 162 (In2Ga)", "hydrogen": [{"nearest_O_Å": 1.002, "next_O_Å": 1.65, "between_those_O_Å": 2.65, "nearest_O's_metals": "Ga at 1.98 Å (5 O), In at 2.16 Å (6 O), In at 2.52 Å (7 O)", "Bader_charge_e": 0.62}], "film's_change": {"furthest_move": "Ga by 0.45 Å", "bonds_made": "1 Ga–O"}, "over_the_lowest_eV": {"r²SCAN": 0.09, "HSE06": 0.17, "DD-PBE0": 0.19, "HISS": 0.28, "HSE06, relaxed": 0.17}, "share_of_the_defect's_time_in_r²SCAN": {"100 °C": "19%", "400 °C": "27%"}}], "lowest_way_across_in_r²SCAN": {"steps": 14, "sites": "O 74 (Ga3), O 115 (InGa2), O 92 (In2Ga), O 122 (InGa2), O 129 (In2Ga), O 164 (InGa2), O 107 (In2Ga), O 174 (InGa2), O 74 (Ga3)"}, "limiting_steps": [{"step": "the film rearranges about the defect", "top": "a saddle", "sites": ["InGa2"], "H_moves_Å": 0.07, "film's_change": {"furthest_move": "Ga by 0.97 Å", "move_over_0.5_Å": "1 Ga", "bonds_broken": "1 Ga–O", "bonds_made": "1 Ga–O"}, "hydrogen": [{"nearest_O_Å": 0.996, "next_O_Å": 1.78, "between_those_O_Å": 2.74, "nearest_O's_metals": "Ga at 1.87 Å (4 O), Ga at 1.92 Å (4 O)", "Bader_charge_e": 0.64}], "atoms_within_3.5_Å_of_the_moving_H_xyz": "H 0.00 0.00 0.00; O 0.44 -0.84 -0.32; O -0.81 1.59 -0.05; Ga 0.12 -0.76 -2.20; Ga -1.52 1.24 1.56; Ga 0.70 -2.24 0.90; O 1.39 1.48 1.55; O -2.01 -0.54 1.54; O 2.08 1.72 -1.03; O -0.15 0.96 -2.72; In 2.84 0.51 0.47; In 0.82 3.03 0.15; O 2.67 -1.39 1.46; In -1.64 2.36 -1.79; O 1.95 -0.78 -2.70; O -1.25 -3.23 -0.15; O -1.33 -1.79 -2.66", "imaginary_wavenumber_cm⁻¹": 114, "over_the_lowest_site_eV": {"r²SCAN": 1.11, "HSE06": 1.16, "DD-PBE0": 1.17, "HISS": 1.24, "HSE06, relaxed": 1.16}, "prefactor_from_r²SCAN's_lowest_site_THz": {"100 °C": 13.0, "200 °C": 12.0, "300 °C": 12.0, "400 °C": 12.0}, "share_of_the_network's_resistance_in_r²SCAN": {"100 °C": "72%", "400 °C": "34%"}, "sets_the_barrier_in": ["r²SCAN", "HSE06", "DD-PBE0", "HSE06, relaxed"]}, {"step": "the proton turns on its O", "top": "a saddle", "sites": ["In2Ga"], "H_moves_Å": 2.02, "film's_change": {"furthest_move": "O by 0.40 Å"}, "hydrogen": [{"nearest_O_Å": 0.969, "next_O_Å": 2.11, "between_those_O_Å": 2.67, "nearest_O's_metals": "Ga at 1.92 Å (5 O), In at 2.10 Å (5 O), In at 2.58 Å (6 O)", "Bader_charge_e": 0.58}], "atoms_within_3.5_Å_of_the_moving_H_xyz": "H 0.00 0.00 0.00; O 0.53 0.76 0.29; O -2.09 0.26 0.12; Ga 0.52 0.38 2.17; In 0.07 1.81 -1.47; O -0.24 -1.32 2.02; Ga -1.92 -1.22 1.12; O 1.43 0.22 -2.24; Ga 1.74 -1.48 -1.59; O 2.20 -1.80 0.18; O -1.65 -0.32 -2.58; O -1.06 1.57 2.52; O 2.50 0.67 2.00; O 0.29 -2.52 -2.11; O -1.61 2.88 -0.77; In -2.47 2.18 1.01; O -2.17 -2.71 0.02", "imaginary_wavenumber_cm⁻¹": 446, "over_the_lowest_site_eV": {"r²SCAN": 1.08, "HSE06": 1.1, "DD-PBE0": 1.09, "HISS": 1.09, "HSE06, relaxed": 1.1}, "prefactor_from_r²SCAN's_lowest_site_THz": {"100 °C": 25.0, "200 °C": 27.0, "300 °C": 29.0, "400 °C": 31.0}, "share_of_the_network's_resistance_in_r²SCAN": {"100 °C": "8%", "400 °C": "11%"}}, {"step": "the proton moves to another O", "top": "a saddle", "sites": ["In2Ga", "InGa2"], "H_moves_Å": 1.82, "film's_change": {"furthest_move": "O by 0.63 Å", "move_over_0.5_Å": "1 O", "bonds_broken": "1 Ga–O", "bonds_made": "1 Ga–O"}, "hydrogen": [{"nearest_O_Å": 1.202, "next_O_Å": 1.32, "between_those_O_Å": 2.5, "nearest_O's_metals": "Ga at 1.87 Å (4 O), Ga at 1.92 Å (4 O)", "Bader_charge_e": 0.61}], "atoms_within_3.5_Å_of_the_moving_H_xyz": "H 0.00 0.00 0.00; O -1.03 0.10 -0.61; O 0.95 0.07 0.91; Ga -1.75 -1.30 0.39; In 1.13 2.00 0.07; O -0.42 -2.57 0.31; O 2.54 0.72 -1.03; Ga -1.57 0.56 -2.40; O -0.60 2.70 1.10; Ga 2.94 -0.35 0.47; O -1.71 -1.03 2.24; In 0.55 -0.48 2.98; O 0.20 0.60 -3.12; O 0.27 3.10 -1.43; Ga -2.49 2.22 1.01", "imaginary_wavenumber_cm⁻¹": 1151, "over_the_lowest_site_eV": {"r²SCAN": 1.37, "HSE06": 1.46, "DD-PBE0": 1.49, "HISS": 1.62, "HSE06, relaxed": 1.46}, "prefactor_from_r²SCAN's_lowest_site_THz": {"100 °C": 4400.0, "200 °C": 1400.0, "300 °C": 720.0, "400 °C": 470.0}, "share_of_the_network's_resistance_in_r²SCAN": {"100 °C": "8%", "400 °C": "10%"}}, {"step": "the proton moves to another O", "top": "a saddle", "sites": ["InGa2", "In2Ga"], "H_moves_Å": 1.32, "film's_change": {"furthest_move": "In by 0.23 Å"}, "hydrogen": [{"nearest_O_Å": 1.216, "next_O_Å": 1.31, "between_those_O_Å": 2.51, "nearest_O's_metals": "Ga at 1.95 Å (5 O), In at 2.16 Å (6 O), In at 2.25 Å (6 O)", "Bader_charge_e": 0.61}], "atoms_within_3.5_Å_of_the_moving_H_xyz": "H 0.00 0.00 0.00; O 0.48 -0.91 -0.66; O -0.66 0.73 0.87; Ga -0.80 -0.85 1.90; O 1.27 1.78 -1.21; O -2.14 -1.26 0.48; Ga -2.52 0.58 -0.04; Ga 2.00 -1.75 0.22; In 1.36 0.11 -2.34; O -1.90 1.15 -1.71; O 0.72 -2.16 1.66; O 2.02 1.26 1.57; In -1.10 -2.46 -1.05; Ga 1.52 2.70 0.39", "imaginary_wavenumber_cm⁻¹": 1141, "over_the_lowest_site_eV": {"r²SCAN": 0.99, "HSE06": 1.1, "DD-PBE0": 1.14, "HISS": 1.27, "HSE06, relaxed": 1.09}, "prefactor_from_r²SCAN's_lowest_site_THz": {"100 °C": 7200.0, "200 °C": 2400.0, "300 °C": 1200.0, "400 °C": 810.0}, "share_of_the_network's_resistance_in_r²SCAN": {"100 °C": "0%", "400 °C": "0%"}, "sets_the_barrier_in": ["HISS"]}], "long-range_barrier_eV": {"r²SCAN": 1.11, "HSE06": 1.16, "DD-PBE0": 1.17, "HISS": 1.27, "HSE06, relaxed": 1.16}, "its_range_across_methods": {"eV": 0.16, "percent_of_their_mean": 13}, "that_barrier_plus_the_lowest_site's_formation_energy_eV": {"r²SCAN": 0.23, "HSE06": 0.42, "DD-PBE0": 0.85, "HISS": 0.85, "HSE06, relaxed": 0.46}, "level_(+1/−1)_between_the_lowest_forms,_with_H⁻_alone_at_−1,_from_the_conduction_edge_eV": {"r²SCAN": 0.87, "HSE06": 0.72, "DD-PBE0": 0.29, "HISS": 0.37, "HSE06, relaxed": 0.69}, "that_level_with_the_lower_of_H⁻_and_a_hydroxyl_beside_two_trapped_electrons_eV": {"r²SCAN": 0.79, "HSE06": 0.57, "DD-PBE0": 0.15, "HISS": 0.25, "HSE06, relaxed": 0.54}, "methods_agree_on_that_one's_sign": true, "diffusivity": {"100 °C": {"log10_of_D_in_cm²/s": {"r²SCAN": -16.2, "HSE06": -16.8, "DD-PBE0": -17.0, "HISS": -17.9, "HSE06, relaxed": -16.8}, "range_in_decades": 1.7, "log10_of_D_at_the_edge": "the same", "proton's_over_deuteron's_in_r²SCAN": 1.3}, "200 °C": {"log10_of_D_in_cm²/s": {"r²SCAN": -13.1, "HSE06": -13.5, "DD-PBE0": -13.6, "HISS": -14.3, "HSE06, relaxed": -13.5}, "range_in_decades": 1.2, "log10_of_D_at_the_edge": "the same", "proton's_over_deuteron's_in_r²SCAN": 1.3}, "300 °C": {"log10_of_D_in_cm²/s": {"r²SCAN": -11.1, "HSE06": -11.3, "DD-PBE0": -11.4, "HISS": -11.9, "HSE06, relaxed": -11.3}, "range_in_decades": 0.9, "log10_of_D_at_the_edge": "the same", "proton's_over_deuteron's_in_r²SCAN": 1.4}, "400 °C": {"log10_of_D_in_cm²/s": {"r²SCAN": -9.7, "HSE06": -9.8, "DD-PBE0": -9.9, "HISS": -10.3, "HSE06, relaxed": -9.8}, "range_in_decades": 0.6, "log10_of_D_at_the_edge": "the same", "proton's_over_deuteron's_in_r²SCAN": 1.4}}, "Arrhenius_fit_of_D": {"activation_energy_eV": {"r²SCAN": 1.09, "HSE06": 1.16, "DD-PBE0": 1.18, "HISS": 1.26, "HSE06, relaxed": 1.17}, "log10_of_D0_in_cm²/s": {"r²SCAN": -1.5, "HSE06": -1.1, "DD-PBE0": -1.1, "HISS": -0.8, "HSE06, relaxed": -1.1}}, "notes": ["The defect was undone at 24 minima of charge +1, and the film gained under 0.05 eV at each."], "run_times": ["rough r²SCAN relaxations of a search, in our DFT code, 30 runs (180 atoms): 57 to 190 s each on 4 vCPUs (AMD EPYC, Intel Xeon).", "rough r²SCAN searches for saddles, from guesses or nudged elastic bands, with their descents, in our DFT code, 122 runs (181 atoms): 457 to 4,080 s each on 4 vCPUs (AMD EPYC, Intel Xeon).", "r²SCAN relaxation and single point, in our DFT code, 7 runs (181 atoms): 164 to 354 s each on 8 vCPUs (AMD EPYC, Intel Xeon).", "single points in HSE06, DD-PBE0, HISS, with the search for lower states, in our DFT code, 6 runs (181 atoms): 664 to 713 s each on 16 vCPUs (AMD EPYC).", "HSE06 relaxation and single point, in our DFT code, 4 runs (181 atoms): 435 to 1,628 s each on 16 vCPUs (AMD EPYC, Intel Xeon).", "the whole cell's rough r²SCAN force constants, by finite differences, in our DFT code, 9 runs (181 atoms): 7,034 to 17,579 s each on 4 vCPUs (AMD EPYC, Intel Xeon).", "HSE06 relaxation and single point, in our DFT code, 3 runs (181 atoms): 25 to 27 s each on one H100.", "single points in HSE06, DD-PBE0, HISS, with the search for lower states, in our DFT code, 9 runs (181 atoms): 40 to 57 s each on one H100.", "the whole cell's rough r²SCAN force constants, by finite differences, in our DFT code, 6 runs (181 atoms): 148 to 179 s each on one H100.", "r²SCAN saddle search and single point, in our DFT code, 8 runs (181 atoms): 247 to 1,313 s each on 8 vCPUs (AMD EPYC, Intel Xeon).", "HSE06 saddle search and single point, in our DFT code, 7 runs (181 atoms): 30 to 67 s each on one H100.", "HSE06 saddle search and single point, in our DFT code (181 atoms): 708 s on 16 vCPUs (AMD EPYC).", "the molecule H₂ in each method, in our DFT code (2 atoms): 43 s on one H200."]}